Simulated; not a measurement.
{"formula": "Rb6AlSb3", "space_group": "P2_1/m", "property": "Seebeck coefficient against doping and temperature", "of": {"carriers": "electrons"}, "method": {"name": "Boltzmann equation at a constant relaxation time, on r²SCAN's bands with spin–orbit coupling and without rVV10", "program": "The DFT code and BoltzTraP2 26.3.1", "known_error": "In our tests on 18 doped crystals with gaps under 1 eV in r²SCAN, it missed 76 measured coefficients by 24 μV/K in the median, and nine in ten by under 100. Our checks add no k-points between the lines that a note describes, so a value can occasionally be off by several times what they show, above all where many bands cross near an edge, as in a supercell."}, "notes": ["Each mass is that of one parabolic band with as many electrons and the same conductivity or Seebeck coefficient. Those are of the electrons alone, and count the undoped crystal's own among them.", "The values without an axis are for grains of all orientations side by side. In so low a symmetry the axes are the conductivity's principal ones, which are found anew at each doping and temperature.", "While one sign of carrier conducts, the coefficient depends on how the relaxation time changes with energy, and not on its length. The second set of values has scattering in proportion to the density of states, which in doped crystals missed measurements by more, nearly always falling short, and sometimes had the wrong sign.", "Doping only moves the Fermi level in the static crystal's bands, which is crude at 10²¹ per cm³. Phonon drag and polarons are left out, and whether the crystal can be so doped or so heated isn't calculated.", "The remaining notes are on the crystal's structure and ground state.", "Without spin–orbit coupling, a narrow gap in r²SCAN+rVV10 of a compound of Sb, Te, Hg or Tl can be too wide as well as too narrow."], "caution": "Some of these results are doubtful; see the notes after them.", "values": {"net_doping_per_cm3": [1e+18, 1e+19, 1e+20, 1e+21], "seebeck_coefficient_microvolt_per_K": {"300 K": [-317, -141, -58, -22], "600 K": [-427, -240, -120, -41], "900 K": [-439, -325, -172, -55]}, "seebeck_coefficient_with_scattering_by_density_of_states_microvolt_per_K": {"300 K": [-265, -94, 20, 2], "600 K": [-352, -163, -9, 19], "900 K": [-380, -222, -51, 29]}, "seebeck_coefficient_by_axis_microvolt_per_K": {"best conducting": {"300 K": [-319, -143, -64, -21], "600 K": [-433, -246, -130, -37], "900 K": [-464, -335, -182, -50]}, "second": {"300 K": [-318, -142, -60, -8], "600 K": [-428, -241, -112, -18], "900 K": [-432, -317, -157, -29]}, "third": {"300 K": [-313, -135, -34, -53], "600 K": [-411, -223, -105, -91], "900 K": [-386, -316, -180, -110]}}, "conductivity_over_relaxation_time_1e18_per_ohm_m_s": {"300 K": [0.11, 1.0, 7.3, 30], "600 K": [0.092, 0.88, 6.3, 27], "900 K": [0.11, 0.66, 5.1, 24]}, "conductivity_over_relaxation_time_by_axis_1e18_per_ohm_m_s": {"best conducting": {"300 K": [0.14, 1.4, 10, 49], "600 K": [0.12, 1.2, 9.0, 43], "900 K": [0.14, 0.91, 7.4, 37]}, "second": {"300 K": [0.13, 1.2, 8.8, 27], "600 K": [0.11, 1.0, 7.4, 24], "900 K": [0.12, 0.76, 5.8, 21]}, "third": {"300 K": [0.06, 0.56, 2.9, 15], "600 K": [0.047, 0.44, 2.6, 14], "900 K": [0.052, 0.31, 2.2, 14]}}, "undoped_seebeck_coefficient_microvolt_per_K": {"600 K": -539, "900 K": -405}, "undoped_seebeck_coefficient_with_scattering_by_density_of_states_microvolt_per_K": {"600 K": -631, "900 K": -420}, "undoped_seebeck_coefficient_by_axis_microvolt_per_K": {"best conducting": {"600 K": -603, "900 K": -456}, "second": {"600 K": -534, "900 K": -400}, "third": {"600 K": -400, "900 K": -289}}, "undoped_conductivity_over_relaxation_time_1e18_per_ohm_m_s": {"600 K": 0.0035, "900 K": 0.065}, "undoped_conductivity_over_relaxation_time_by_axis_1e18_per_ohm_m_s": {"best conducting": {"600 K": 0.0045, "900 K": 0.087}, "second": {"600 K": 0.0041, "900 K": 0.075}, "third": {"600 K": 0.002, "900 K": 0.034}}, "undoped_carriers_of_each_sign_per_cm3": {"600 K": 3.4e+16, "900 K": 8.6e+17}, "fermi_level_above_the_conduction_band_bottom_eV": {"300 K": [-0.03, 0.05, 0.23, 0.45], "600 K": [-0.12, 0.01, 0.19, 0.44], "900 K": [-0.23, -0.08, 0.14, 0.42]}, "conductivity_mass_in_electron_masses": {"300 K": [0.26, 0.27, 0.38, 0.94], "600 K": [0.31, 0.32, 0.45, 1.0], "900 K": [0.42, 0.43, 0.55, 1.2]}, "seebeck_mass_in_electron_masses": {"300 K": [0.25, 0.26, 0.42, 0.74], "600 K": [0.3, 0.31, 0.48, 0.68], "900 K": [0.41, 0.42, 0.54, 0.62]}, "highest_power_factor_over_relaxation_time_1e10_W_per_m_K2_s": {"300 K": 4.4, "600 K": 11, "900 K": 17}, "doping_at_that_power_factor_per_cm3": {"300 K": 3e+20, "600 K": 3e+20, "900 K": 2e+20}, "seebeck_coefficient_at_that_power_factor_microvolt_per_K": {"300 K": -55, "600 K": -93, "900 K": -130}, "with_a_coefficient_of_at_least_100_microvolt_per_K": {"highest_power_factor_over_relaxation_time_1e10_W_per_m_K2_s": {"300 K": 2.1, "600 K": 11}, "doping_at_that_power_factor_per_cm3": {"300 K": 1e+19, "600 K": 2e+20}, "seebeck_coefficient_at_that_power_factor_microvolt_per_K": {"300 K": -131, "600 K": -100}}, "gap_of_these_bands_eV": 0.74}, "structure": {"cell": {"a": 10.561, "b": 6.207, "c": 12.325, "beta": 100.74}, "sites": [["Rb", "2e", 0.0408, 0.25, 0.0765], ["Rb", "2e", 0.0518, 0.25, 0.4517], ["Rb", "2e", 0.3669, 0.25, 0.9799], ["Rb", "2e", 0.3802, 0.25, 0.328], ["Rb", "2e", 0.4049, 0.25, 0.6334], ["Rb", "2e", 0.7467, 0.25, 0.216], ["Al", "2e", 0.8232, 0.25, 0.7196], ["Sb", "2e", 0.0737, 0.25, 0.7711], ["Sb", "2e", 0.6796, 0.25, 0.8765], ["Sb", "2e", 0.7114, 0.25, 0.5117]], "relaxed_in": "r²SCAN+rVV10", "starting_structure": "a measured one from the Crystallography Open Database"}, "ground_state": {"method": "r²SCAN+rVV10", "program": "dft", "energy_above_hull_meV_per_atom": 0, "magnetic_order": "none"}, "notes_on_the_results": {"notes": ["The undoped crystal's own electrons and holes change the coefficient by 10 μV/K or more up to 10¹⁸ per cm³ at 900 K, and the second set's often at heavier doping and lower temperature too. Those values hang on the gap, and on giving electrons and holes the same relaxation time. r²SCAN usually makes a gap too narrow. HSE06 gives these bands a gap of 0.89 eV.", "The bands have a gap of 0.74 eV, against a gap of 0.77 eV without spin–orbit coupling.", "The sums count the calculated bands' states within 1.2 eV of the band edges, with BoltzTraP2's limit on the Fermi function's argument (fd._FD_XMAX) set to 60. For the second set, our script finds the mean squared velocity at each energy in bins of 0.005 meV, on up to eight randomly shifted k-meshes.", "BoltzTraP2 interpolated the bands from 947 k-points that symmetry leaves distinct, and misses further points near the edges by about 1 meV. The crystal's lattice planes lie up to 12.1 Å apart, so each k-point near a band edge was put on a line of 16 across the zone, at right angles to those planes. As a check, the sums were repeated with lines of half as many, and with a Fourier series that is smoother from one line to the next, each time with other random shifts. That changes the given tables of Seebeck coefficients and conductivities by 1% or less, with a coefficient's size taken as at least 86 μV/K and at most 500.", "The undoped values hang on the gap, and the coefficient above all on the assumption that electrons and holes have the same relaxation time. At 600 K they hold only for a perfect crystal, since a real one's defects can outnumber so few carriers. At 300 K so few carriers cross the gap that they aren't given.", "The highest power factor is sought among the dopings of 10¹⁷ to 10²¹ per cm³ that give the coefficient the carriers' own sign, and leave the Fermi level within 0.5 eV of the gap. At 300 and 600 K its coefficient is under 100 μV/K in size, so the carriers' own conduction of heat would leave a poor thermoelectric."]}, "run_times": {"this_property": ["r²SCAN single point (20 atoms, 12 k-points): 16 s on 4 vCPUs (AMD EPYC).", "r²SCAN single point (20 atoms, 48 k-points): 14 s on 16 vCPUs (AMD EPYC).", "r²SCAN single point with band energies, 2 runs (20 atoms, 32 k-points): 18 s (bands at 20 k-points) and 35 s (bands at 77 k-points) on 16 vCPUs (AMD EPYC).", "r²SCAN+SOC single point with band energies, 3 runs (20 atoms, 24 k-points): from 45 s (bands at 18 k-points) to 2.2 min (bands at 68 k-points) on 16 vCPUs (Intel Xeon), summing to 3.9 min.", "r²SCAN+SOC single point with band energies, 5 runs (20 atoms, 24 k-points): from 2.4 min to 9.0 min (both of those: bands at 174 k-points) on 16 vCPUs (Intel Xeon), summing to 32 min.", "BoltzTraP2, band interpolation and Boltzmann transport, 3 runs (20 atoms, 15 bands): from 8 s (479 irreducible k-points) to 15 s (947 irreducible k-points) on 4 vCPUs (AMD EPYC), summing to 32 s.", "Together these used 9.9 vCPU-hours."]}}